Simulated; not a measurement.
{"formula": "PON9", "space_group": "P2_1/c", "property": "effective masses", "method": {"name": "r²SCAN+rVV10 without spin–orbit coupling or phonons, as the bare bands' conductivity masses, averaged over each edge's carriers at 300 K", "program": "The DFT code and BoltzTraP2 26.3.1"}, "notes": ["A carrier's mass is the harmonic mean over directions.", "The distance to the next band is the least at one k-point, among the states within 0.1 eV of the edge.", "Coordinates of k are in the reciprocal axes of the conventional cell.", "The remaining notes are on the crystal's structure and ground state.", "In a crystal of molecules, the gap in r²SCAN+rVV10 was typically 35 to 45% narrower than by G₀W₀ in our tests."], "caution": "Some of these results are doubtful; see the notes after them.", "values": {"electron_mass_mₑ": 4.7, "electron_masses_by_direction_mₑ": {"at 2° from a": 2.3, "along b": 9.1, "at 2° from the normal to the ab plane": 11}, "electron_density_of_states_mass_mₑ": 6.6, "effective_density_of_conduction_states_at_300_K_per_cm3": 4.2e+20, "conduction_bottom_at": "near k = (0, 0, 0.2)", "distance_to_the_next_conduction_band_eV": 0.0, "hole_mass_mₑ": 10, "hole_masses_by_direction_mₑ": {"at 4° from the normal to the bc plane": 7.5, "along b": 8.1, "at 4° from c": 23}, "hole_density_of_states_mass_mₑ": 13, "effective_density_of_valence_states_at_300_K_per_cm3": 1.1e+21, "valence_top_at": "Γ", "distance_to_the_next_valence_band_eV": 0.0}, "structure": {"cell": {"a": 6.969, "b": 12.02, "c": 7.641, "beta": 111.58}, "sites": [["P", "4e", 0.156, 0.111, 0.1752], ["O", "4e", 0.0862, 0.1107, 0.9694], ["N", "4e", 0.0306, 0.6117, 0.235], ["N", "4e", 0.2125, 0.6116, 0.3408], ["N", "4e", 0.2223, 0.6451, 0.9312], ["N", "4e", 0.2564, 0.5695, 0.8611], ["N", "4e", 0.272, 0.1022, 0.6627], ["N", "4e", 0.2821, 0.1907, 0.7128], ["N", "4e", 0.3151, 0.0097, 0.2929], ["N", "4e", 0.3126, 0.216, 0.2841], ["N", "4e", 0.3835, 0.6123, 0.4232]], "relaxed_in": "r²SCAN+rVV10", "starting_structure": "a measured one from the Crystallography Open Database"}, "ground_state": {"method": "r²SCAN+rVV10", "program": "dft", "energy_above_hull_meV_per_atom": 627, "magnetic_order": "none"}, "notes_on_the_results": {"notes": ["HSE06 puts the valence top at zone-boundary point k = (0.5, 0, 0), so the holes' masses may differ from these."], "on_the_method": {"known_error": "We have no test on crystals of molecules or on bands as narrow as its electrons' and holes', whose masses depend strongly on the functional, and whose real carriers often hop as small polarons."}}, "run_times": {"this_property": ["r²SCAN+rVV10 single point with band energies, 7 runs (44 atoms, 20 k-points): from 10 s (bands at 2 k-points) to 97 s (bands at 320 k-points) on 16 vCPUs (Intel Xeon), summing to 5.7 min.", "BoltzTraP2, band interpolation and Boltzmann transport (44 atoms, 14 bands, 465 irreducible k-points): 17 s on 4 vCPUs (AMD EPYC).", "Together these used 93 vCPU-minutes."]}}